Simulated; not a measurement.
{"series": "A free film of TiO2, 6 layers of cations thick, with 4 in each, at its crystal's own lattice, doped with 1 × (1 Sr for Ti and 1 O vacancy) in the cell", "what_changes": "the phase and its face", "about": "These values are gathered from the members' own records, and the series may have further members that aren't given here. A pair of members is compared in the methods that have both. The methods disagree on it if two put it in opposite orders, each by more than any stated margin, and it's otherwise too close to tell if one is within that margin. Signs are counted likewise. A percentage is null where the mean size is within the margin. Agreement between methods doesn't show that they're right.", "quantities": [{"quantity": "the segregation energy from the middle to the top layer, in eV for each atom of the first-named dopant", "methods_and_checks": ["Single points, in VASP unless another code is named, on r²SCAN+rVV10 structures that the learned potential PET-MAD searched, at 0 K with static nuclei. One-shot HSE06 is HSE06's energy and levels on r²SCAN+rVV10's orbitals, without self-consistency. Each member is in the lowest form that was found to keep its phase and its dopants' depth, and their sites in those needn't be alike. r²SCAN+rVV10's segregation energies, against 4 estimated from annealed surfaces (Y in ZrO2 and Al2O3, Ca in MgO and Mg in Al2O3): 143% off on average (our mark is 50%), and 3 are too large in size; 4 of 4 have the right sign. This missed our marks. Their trends across dopants, and the solution energies, are unchecked. A search with twice the effort, from another seed, found a lower form, by over 0.05 eV a cell, in 3 of 35 of the dopants' depths that keep their phase. The largest gain was 1.05 eV a cell, or 70% of their mean solution energy."], "members": [{"member": "anatase (I4₁/amd), (101)", "note": "Its record lists doubts.", "r²SCAN+rVV10": -1.449, "r²SCAN": -1.376, "PBEsol": -1.148, "LDA": -1.312, "one-shot HSE06": -1.411}, {"member": "rutile (P4₂/mnm), (110)", "note": "Its record lists doubts.", "r²SCAN+rVV10": -1.66, "r²SCAN": -1.499, "PBEsol": -1.377, "LDA": -1.677, "one-shot HSE06": -1.443}], "agreement": {"margin": 0.03, "all methods": {"on_each_member's_sign": {"agree": 2, "disagree": 0}, "on_each_pair's_order": {"agree": 1, "disagree": 0}}, "r²SCAN against r²SCAN+rVV10": {"on_each_member's_sign": {"agree": 2, "disagree": 0}, "on_each_pair's_order": {"agree": 1, "disagree": 0}, "mean_difference": 0.117, "mean_absolute_difference_as_percent_of_the_mean_size": 7.5, "mean_absolute_difference_in_changes_between_members_as_percent_of_their_mean_size": 41.7}, "PBEsol against r²SCAN+rVV10": {"on_each_member's_sign": {"agree": 2, "disagree": 0}, "on_each_pair's_order": {"agree": 1, "disagree": 0}, "mean_difference": 0.292, "mean_absolute_difference_as_percent_of_the_mean_size": 18.8, "mean_absolute_difference_in_changes_between_members_as_percent_of_their_mean_size": 8.5}, "LDA against r²SCAN+rVV10": {"on_each_member's_sign": {"agree": 2, "disagree": 0}, "on_each_pair's_order": {"agree": 1, "disagree": 0}, "mean_difference": 0.06, "mean_absolute_difference_as_percent_of_the_mean_size": 5.0, "mean_absolute_difference_in_changes_between_members_as_percent_of_their_mean_size": 73.0}, "one-shot HSE06 against r²SCAN+rVV10": {"on_each_member's_sign": {"agree": 2, "disagree": 0}, "on_each_pair's_order": {"agree": 1, "disagree": 0}, "mean_difference": 0.127, "mean_absolute_difference_as_percent_of_the_mean_size": 8.2, "mean_absolute_difference_in_changes_between_members_as_percent_of_their_mean_size": 84.8}}}, {"quantity": "the segregation energy from the middle to the second layer, in eV for each atom of the first-named dopant", "methods_and_checks": ["Single points, in VASP unless another code is named, on r²SCAN+rVV10 structures that the learned potential PET-MAD searched, at 0 K with static nuclei. One-shot HSE06 is HSE06's energy and levels on r²SCAN+rVV10's orbitals, without self-consistency. Each member is in the lowest form that was found to keep its phase and its dopants' depth, and their sites in those needn't be alike. r²SCAN+rVV10's segregation energies, against 4 estimated from annealed surfaces (Y in ZrO2 and Al2O3, Ca in MgO and Mg in Al2O3): 143% off on average (our mark is 50%), and 3 are too large in size; 4 of 4 have the right sign. This missed our marks. Their trends across dopants, and the solution energies, are unchecked. A search with twice the effort, from another seed, found a lower form, by over 0.05 eV a cell, in 3 of 35 of the dopants' depths that keep their phase. The largest gain was 1.05 eV a cell, or 70% of their mean solution energy."], "members": [{"member": "anatase (I4₁/amd), (101)", "note": "Its record lists doubts.", "r²SCAN+rVV10": -0.47, "r²SCAN": -0.587, "PBEsol": -0.556, "LDA": -0.471, "one-shot HSE06": -0.835}, {"member": "rutile (P4₂/mnm), (110)", "note": "Its record lists doubts.", "r²SCAN+rVV10": -0.412, "r²SCAN": -0.342, "PBEsol": -0.319, "LDA": -0.328, "one-shot HSE06": -0.308}], "agreement": {"margin": 0.03, "all methods": {"on_each_member's_sign": {"agree": 2, "disagree": 0}, "on_each_pair's_order": {"agree": 1, "disagree": 0}}, "r²SCAN against r²SCAN+rVV10": {"on_each_member's_sign": {"agree": 2, "disagree": 0}, "on_each_pair's_order": {"agree": 1, "disagree": 0}, "mean_difference": -0.0235, "mean_absolute_difference_as_percent_of_the_mean_size": 21.2, "mean_absolute_difference_in_changes_between_members_as_percent_of_their_mean_size": 322.4}, "PBEsol against r²SCAN+rVV10": {"on_each_member's_sign": {"agree": 2, "disagree": 0}, "on_each_pair's_order": {"agree": 1, "disagree": 0}, "mean_difference": 0.0035, "mean_absolute_difference_as_percent_of_the_mean_size": 20.3, "mean_absolute_difference_in_changes_between_members_as_percent_of_their_mean_size": 308.6}, "LDA against r²SCAN+rVV10": {"on_each_member's_sign": {"agree": 2, "disagree": 0}, "on_each_pair's_order": {"agree": 1, "disagree": 0}, "mean_difference": 0.0415, "mean_absolute_difference_as_percent_of_the_mean_size": 9.6, "mean_absolute_difference_in_changes_between_members_as_percent_of_their_mean_size": 146.6}, "one-shot HSE06 against r²SCAN+rVV10": {"on_each_member's_sign": {"agree": 2, "disagree": 0}, "on_each_pair's_order": {"agree": 1, "disagree": 0}, "mean_difference": -0.131, "mean_absolute_difference_as_percent_of_the_mean_size": 53.2, "mean_absolute_difference_in_changes_between_members_as_percent_of_their_mean_size": 808.6}}}, {"quantity": "the segregation energy from the second to the top layer, in eV for each atom of the first-named dopant", "methods_and_checks": ["Single points, in VASP unless another code is named, on r²SCAN+rVV10 structures that the learned potential PET-MAD searched, at 0 K with static nuclei. One-shot HSE06 is HSE06's energy and levels on r²SCAN+rVV10's orbitals, without self-consistency. Each member is in the lowest form that was found to keep its phase and its dopants' depth, and their sites in those needn't be alike. r²SCAN+rVV10's segregation energies, against 4 estimated from annealed surfaces (Y in ZrO2 and Al2O3, Ca in MgO and Mg in Al2O3): 143% off on average (our mark is 50%), and 3 are too large in size; 4 of 4 have the right sign. This missed our marks. Their trends across dopants, and the solution energies, are unchecked. A search with twice the effort, from another seed, found a lower form, by over 0.05 eV a cell, in 3 of 35 of the dopants' depths that keep their phase. The largest gain was 1.05 eV a cell, or 70% of their mean solution energy."], "members": [{"member": "anatase (I4₁/amd), (101)", "note": "Its record lists doubts.", "r²SCAN+rVV10": -0.979, "r²SCAN": -0.789, "PBEsol": -0.592, "LDA": -0.841, "one-shot HSE06": -0.576}, {"member": "rutile (P4₂/mnm), (110)", "note": "Its record lists doubts.", "r²SCAN+rVV10": -1.248, "r²SCAN": -1.157, "PBEsol": -1.058, "LDA": -1.349, "one-shot HSE06": -1.134}], "agreement": {"margin": 0.03, "all methods": {"on_each_member's_sign": {"agree": 2, "disagree": 0}, "on_each_pair's_order": {"agree": 1, "disagree": 0}}, "r²SCAN against r²SCAN+rVV10": {"on_each_member's_sign": {"agree": 2, "disagree": 0}, "on_each_pair's_order": {"agree": 1, "disagree": 0}, "mean_difference": 0.14, "mean_absolute_difference_as_percent_of_the_mean_size": 12.6, "mean_absolute_difference_in_changes_between_members_as_percent_of_their_mean_size": 36.8}, "PBEsol against r²SCAN+rVV10": {"on_each_member's_sign": {"agree": 2, "disagree": 0}, "on_each_pair's_order": {"agree": 1, "disagree": 0}, "mean_difference": 0.288, "mean_absolute_difference_as_percent_of_the_mean_size": 25.9, "mean_absolute_difference_in_changes_between_members_as_percent_of_their_mean_size": 73.2}, "LDA against r²SCAN+rVV10": {"on_each_member's_sign": {"agree": 2, "disagree": 0}, "on_each_pair's_order": {"agree": 1, "disagree": 0}, "mean_difference": 0.0185, "mean_absolute_difference_as_percent_of_the_mean_size": 10.7, "mean_absolute_difference_in_changes_between_members_as_percent_of_their_mean_size": 88.8}, "one-shot HSE06 against r²SCAN+rVV10": {"on_each_member's_sign": {"agree": 2, "disagree": 0}, "on_each_pair's_order": {"agree": 1, "disagree": 0}, "mean_difference": 0.259, "mean_absolute_difference_as_percent_of_the_mean_size": 23.2, "mean_absolute_difference_in_changes_between_members_as_percent_of_their_mean_size": 107.4}}}, {"quantity": "the solution energy in the middle, against the dopants' and the host's own compounds, in eV for each atom of the first-named dopant", "methods_and_checks": ["Single points, in VASP unless another code is named, on r²SCAN+rVV10 structures that the learned potential PET-MAD searched, at 0 K with static nuclei. One-shot HSE06 is HSE06's energy and levels on r²SCAN+rVV10's orbitals, without self-consistency. Each member is in the lowest form that was found to keep its phase and its dopants' depth, and their sites in those needn't be alike. r²SCAN+rVV10's segregation energies, against 4 estimated from annealed surfaces (Y in ZrO2 and Al2O3, Ca in MgO and Mg in Al2O3): 143% off on average (our mark is 50%), and 3 are too large in size; 4 of 4 have the right sign. This missed our marks. Their trends across dopants, and the solution energies, are unchecked. A search with twice the effort, from another seed, found a lower form, by over 0.05 eV a cell, in 3 of 35 of the dopants' depths that keep their phase. The largest gain was 1.05 eV a cell, or 70% of their mean solution energy."], "members": [{"member": "anatase (I4₁/amd), (101)", "note": "Its record lists doubts.", "r²SCAN+rVV10": 1.372, "r²SCAN": 1.338, "PBEsol": 1.276, "LDA": 1.518, "one-shot HSE06": 1.474}, {"member": "rutile (P4₂/mnm), (110)", "note": "Its record lists doubts.", "r²SCAN+rVV10": 1.161, "r²SCAN": 1.017, "PBEsol": 0.856, "LDA": 1.021, "one-shot HSE06": 0.889}], "agreement": {"margin": 0.03, "all methods": {"on_each_member's_sign": {"agree": 2, "disagree": 0}, "on_each_pair's_order": {"agree": 1, "disagree": 0}}, "r²SCAN against r²SCAN+rVV10": {"on_each_member's_sign": {"agree": 2, "disagree": 0}, "on_each_pair's_order": {"agree": 1, "disagree": 0}, "mean_difference": -0.089, "mean_absolute_difference_as_percent_of_the_mean_size": 7.0, "mean_absolute_difference_in_changes_between_members_as_percent_of_their_mean_size": 52.1}, "PBEsol against r²SCAN+rVV10": {"on_each_member's_sign": {"agree": 2, "disagree": 0}, "on_each_pair's_order": {"agree": 1, "disagree": 0}, "mean_difference": -0.201, "mean_absolute_difference_as_percent_of_the_mean_size": 15.8, "mean_absolute_difference_in_changes_between_members_as_percent_of_their_mean_size": 99.1}, "LDA against r²SCAN+rVV10": {"on_each_member's_sign": {"agree": 2, "disagree": 0}, "on_each_pair's_order": {"agree": 1, "disagree": 0}, "mean_difference": 0.003, "mean_absolute_difference_as_percent_of_the_mean_size": 11.3, "mean_absolute_difference_in_changes_between_members_as_percent_of_their_mean_size": 135.5}, "one-shot HSE06 against r²SCAN+rVV10": {"on_each_member's_sign": {"agree": 2, "disagree": 0}, "on_each_pair's_order": {"agree": 1, "disagree": 0}, "mean_difference": -0.085, "mean_absolute_difference_as_percent_of_the_mean_size": 14.8, "mean_absolute_difference_in_changes_between_members_as_percent_of_their_mean_size": 177.3}}}, {"quantity": "the solution energy in the top layer, against the dopants' and the host's own compounds, in eV for each atom of the first-named dopant", "methods_and_checks": ["Single points, in VASP unless another code is named, on r²SCAN+rVV10 structures that the learned potential PET-MAD searched, at 0 K with static nuclei. One-shot HSE06 is HSE06's energy and levels on r²SCAN+rVV10's orbitals, without self-consistency. Each member is in the lowest form that was found to keep its phase and its dopants' depth, and their sites in those needn't be alike. r²SCAN+rVV10's segregation energies, against 4 estimated from annealed surfaces (Y in ZrO2 and Al2O3, Ca in MgO and Mg in Al2O3): 143% off on average (our mark is 50%), and 3 are too large in size; 4 of 4 have the right sign. This missed our marks. Their trends across dopants, and the solution energies, are unchecked. A search with twice the effort, from another seed, found a lower form, by over 0.05 eV a cell, in 3 of 35 of the dopants' depths that keep their phase. The largest gain was 1.05 eV a cell, or 70% of their mean solution energy."], "members": [{"member": "anatase (I4₁/amd), (101)", "note": "Its record lists doubts.", "r²SCAN+rVV10": -0.076, "r²SCAN": -0.038, "PBEsol": 0.128, "LDA": 0.205, "one-shot HSE06": 0.063}, {"member": "rutile (P4₂/mnm), (110)", "note": "Its record lists doubts.", "r²SCAN+rVV10": -0.499, "r²SCAN": -0.482, "PBEsol": -0.522, "LDA": -0.656, "one-shot HSE06": -0.554}], "agreement": {"margin": 0.03, "all methods": {"on_each_member's_sign": {"agree": 1, "disagree": 1}, "on_each_pair's_order": {"agree": 1, "disagree": 0}}, "r²SCAN against r²SCAN+rVV10": {"on_each_member's_sign": {"agree": 2, "disagree": 0}, "on_each_pair's_order": {"agree": 1, "disagree": 0}, "mean_difference": 0.0275, "mean_absolute_difference_as_percent_of_the_mean_size": 9.6, "mean_absolute_difference_in_changes_between_members_as_percent_of_their_mean_size": 5.0}, "PBEsol against r²SCAN+rVV10": {"on_each_member's_sign": {"agree": 1, "disagree": 1}, "on_each_pair's_order": {"agree": 1, "disagree": 0}, "mean_difference": 0.0905, "mean_absolute_difference_as_percent_of_the_mean_size": 39.5, "mean_absolute_difference_in_changes_between_members_as_percent_of_their_mean_size": 53.7}, "LDA against r²SCAN+rVV10": {"on_each_member's_sign": {"agree": 1, "disagree": 1}, "on_each_pair's_order": {"agree": 1, "disagree": 0}, "mean_difference": 0.062, "mean_absolute_difference_as_percent_of_the_mean_size": 76.2, "mean_absolute_difference_in_changes_between_members_as_percent_of_their_mean_size": 103.5}, "one-shot HSE06 against r²SCAN+rVV10": {"on_each_member's_sign": {"agree": 1, "disagree": 1}, "on_each_pair's_order": {"agree": 1, "disagree": 0}, "mean_difference": 0.042, "mean_absolute_difference_as_percent_of_the_mean_size": 33.7, "mean_absolute_difference_in_changes_between_members_as_percent_of_their_mean_size": 45.9}}}, {"quantity": "the change in the top's vacuum level over the bottom's, with the dopants in the top layer, in eV", "methods_and_checks": ["Single points, in VASP unless another code is named, on r²SCAN+rVV10 structures that the learned potential PET-MAD searched, at 0 K with static nuclei. One-shot HSE06 is HSE06's energy and levels on r²SCAN+rVV10's orbitals, without self-consistency. Each member is in the lowest form that was found to keep its phase and its dopants' depth, and their sites in those needn't be alike. It hasn't been checked against measurements. A search with twice the effort, from another seed, found a lower form, by over 0.05 eV a cell, in 3 of 35 of the dopants' depths that keep their phase. The largest gain was 1.05 eV a cell, or 70% of their mean solution energy. A doped film often has several nearly tied forms, and which is lowest can change the vacuum's step by 1 eV, or as much as its whole size."], "members": [{"member": "anatase (I4₁/amd), (101)", "note": "Its record lists doubts.", "r²SCAN+rVV10": -2.02, "r²SCAN": -2.03, "PBEsol": -1.97, "LDA": -1.97}, {"member": "rutile (P4₂/mnm), (110)", "note": "Its record lists doubts.", "r²SCAN+rVV10": -1.15, "r²SCAN": -1.15, "PBEsol": -1.08, "LDA": -1.07}], "agreement": {"margin": 0.05, "all methods": {"on_each_member's_sign": {"agree": 2, "disagree": 0}, "on_each_pair's_order": {"agree": 1, "disagree": 0}}, "r²SCAN against r²SCAN+rVV10": {"on_each_member's_sign": {"agree": 2, "disagree": 0}, "on_each_pair's_order": {"agree": 1, "disagree": 0}, "mean_difference": -0.005, "mean_absolute_difference_as_percent_of_the_mean_size": 0.3, "mean_absolute_difference_in_changes_between_members_as_percent_of_their_mean_size": 1.1}, "PBEsol against r²SCAN+rVV10": {"on_each_member's_sign": {"agree": 2, "disagree": 0}, "on_each_pair's_order": {"agree": 1, "disagree": 0}, "mean_difference": 0.06, "mean_absolute_difference_as_percent_of_the_mean_size": 3.8, "mean_absolute_difference_in_changes_between_members_as_percent_of_their_mean_size": 2.3}, "LDA against r²SCAN+rVV10": {"on_each_member's_sign": {"agree": 2, "disagree": 0}, "on_each_pair's_order": {"agree": 1, "disagree": 0}, "mean_difference": 0.065, "mean_absolute_difference_as_percent_of_the_mean_size": 4.1, "mean_absolute_difference_in_changes_between_members_as_percent_of_their_mean_size": 3.4}}}]}